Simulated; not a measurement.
{"formula": "MnCr2O8", "space_group": "P-3", "property": "magnetic ground state among collinear orders", "method": {"name": "r²SCAN+U+rVV10 (U = 1.7 eV on Mn and 1 eV on Cr)", "program": "dft", "known_error": "On oxides and halides with a U in our tests, it told rightly whether a magnet has a net moment or is an antiferromagnet in 158 of 184, missed measured ordered moments by 0.3 μB on average, and gave an order to 10 of 11 that really have none. Its competing phases and elements may have used one too. Put on one zero, their energies agreed within 0.13 meV per atom in nine of ten, but about one magnetic run in fifty ended in another state."}, "notes": ["The moments are spins alone, and a site's is that within a sphere whose radius is about 0.4 of its atom's shortest bond.", "A label such as O1 counts that element's sites, in the structure's order.", "In our tests on oxides, the gap in r²SCAN with a U missed measured ones by 0.5 eV on average, and was about as often too wide as too narrow."], "caution": "Some of these results are doubtful; see the notes after them.", "values": {"magnetic_order": "ferromagnetic", "kind_of_order_is_decided_in_this_method": false, "net_moment_μB_per_formula_unit": 3.0, "magnetisation_T": 0.25, "site_moments_μB": {"Mn": 2.52, "Cr": 0.04, "O1": 0.04}, "list_of_orders": [{"order": "spins opposed in none of the Mn–Mn pairs at 4.97 Å and all at 6.62 Å", "energy_meV_per_magnetic_atom": -0.1}, {"order": "parallel spins", "energy_meV_per_magnetic_atom": 0}, {"order": "spins opposed in 1/3 of the Mn–Mn pairs at 4.97 Å and all at 6.62 Å", "energy_meV_per_magnetic_atom": 2.3}, {"order": "spins opposed in 2/3 of the Mn–Mn pairs at 4.97 Å and all at 6.62 Å", "energy_meV_per_magnetic_atom": 5.0}]}, "structure": {"cell": {"a": 4.97, "c": 6.618}, "sites": [["Mn", "1a", 0, 0, 0], ["Cr", "2d", "1/3", "2/3", 0.247], ["O", "2d", "1/3", "2/3", 0.4831], ["O", "6g", 0.0444, 0.325, 0.1658]], "relaxed_in": "r²SCAN+U+rVV10 (U = 1.7 eV on Mn and 1 eV on Cr)", "starting_structure": "a calculated one, made by putting other elements into a structure from the Materials Project or the Crystallography Open Database and relaxing it with the learned potential PET-OMat"}, "ground_state": {"method": "r²SCAN+U+rVV10", "program": "dft", "energy_above_hull_meV_per_atom": 99}, "notes_on_the_results": {"notes": ["By their coarse meshes of k-points, the list's energies can be several meV off.", "The magnetic order is undecided, since the lowest states are too close to rank with confidence. One of them has opposed spins and no net moment, and the values are for another.", "No state is clearly lower than this one, of those found from 11 collinear starts. The list's distances and energies, per Mn, are from rougher runs with fewer k-points, on the structure relaxed from parallel spins. With the full k-points, and relaxed only where that promised a gain, the best other state lies 0.1 meV per Mn lower. That is so slight that parallel spins are shown by convention. The list leaves out further states, from +5.3 up."]}}